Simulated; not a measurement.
{"formula": "WSe2", "space_group": "R3m", "property": "point defect", "of": {"defect": "Br on Se's site", "site": ["Se", "3a", 0, 0, 0.4177]}, "method": {"name": "HSE06 supercell at one k-point, with the atoms held where r²SCAN+rVV10 left them after a search in PBEsol, and corrected for its size", "program": "VASP 6.6.1, with our DFT code for the band gap and the permittivities, our DFT code for the step to the valence-band top, and pydefect 0.10.1 for the correction", "known_error": "Twenty donors' levels were 0.13 eV from measured ones on average, but the eight deeper than 0.1 eV were 0.3 off and the worst 1.2. Any check of this hybrid's levels against measurement, here or in the notes, used r²SCAN's step from the supercell's highest filled level to the valence-band top. None was repeated with the hybrid's own step, which is used here. That step is calculated in our DFT code, and is taken to be the same in VASP."}, "notes": ["Charges from +1 to −3 were calculated, in a supercell of 48 atoms whose images lie 10.1 Å apart. There, at one mean-value k-point, away from Γ, VASP relaxed 16 defect structures with PBEsol, and then, with r²SCAN+rVV10, the best at each charge that the defect held. A relaxation stops, often at its first step in the second functional, once it is predicted to gain under 4 meV more in the first or 8 meV in the second, and that gain is counted. One that runs out of steps may have up to 50 meV left. The size correction (after Kumagai and Oba) uses a static permittivity of 6.3 to 14.6 by axis. Of two sites it is on the one that is lowest at a charge of +1, by 0.00 eV in PBEsol. Its other charges were started only there, and on another site its levels may differ.", "Only the nearest neighbours are listed, so longer bonds may be left out.", "The remaining notes are on the crystal's structure and ground state.", "The gap in r²SCAN+rVV10 is typically 20 to 30% too narrow, by our tests.", "With spin–orbit coupling a gap in r²SCAN+rVV10 is usually too narrow, so it needn't be nearer the real one than the gap without."], "caution": "Some of these results are doubtful; see the notes after them.", "structure": {"cell": {"a": 3.302, "c": 19.741}, "sites": [["W", "3a", 0, 0, 0], ["Se", "3a", 0, 0, 0.2491], ["Se", "3a", 0, 0, 0.4177]], "relaxed_in": "r²SCAN+rVV10", "starting_structure": "a calculated one from the Alexandria database"}, "values": {"host_band_gap_eV": 1.54, "stable_charges": [1, 0], "further_charges_may_be_stable": true, "transition_levels": [{"charges": "+1/0", "above_valence_band_eV": null, "below_conduction_band_eV": null}]}, "ground_state": {"method": "r²SCAN+rVV10", "program": "our DFT code", "energy_above_hull_meV_per_atom": 0, "magnetic_order": "none"}, "notes_on_the_results": {"notes": ["VASP then ran HSE06 on two of the defect's structures and on the perfect cell, with the atoms held. Those are the states that were stable in r²SCAN or might become so, and the hybrid hasn't tested any other charge. The valence-band top is the perfect cell's highest level, moved by HSE06's own step from its k-point to the true top, and the gap of 1.5 eV is HSE06's by our DFT code. These values leave out spin–orbit coupling, which narrows the ground state's gap by 0.15 eV. The step from the perfect cell's highest filled level to the valence-band top is 0.49 eV, by two HSE06 runs in our DFT code on r²SCAN+rVV10's structures: the perfect supercell at its one k-point, and the crystal's own cell on a k-mesh. Having only one k-point shifts that level, usually downwards through the exact exchange, and counting the step from it cancels that error.", "A carrier is widely spread in the hybrid. In so small a cell its exchange with itself and the size correction then make its level too deep, so that isn't settled.", "As the Fermi level rises through the gap, the defect's charge goes from +1 to 0. (+1/0) isn't settled, and came out 1.33 eV above the valence-band top and 0.21 eV below the conduction-band bottom. No negative state was found to be stable in the gap.", "Counting from the valence-band top, the study from r²SCAN+rVV10's energies, in the same gap, has (+1/0) at 1.36 eV.", "At a charge of +1, it has 3 W at 2.57 Å, where Se had 3 W at 2.53 Å. At a charge of 0, with one unpaired electron and 45% of the atoms' spin on three W, it has 3 W at 2.60 Å, where Se had 3 W at 2.53 Å.", "At a charge of 0 a carrier has a wide orbital, which in so small a cell gains up to 0.13 eV too much by exchange with itself, so it may be bound that much less.", "At a charge of −1 the extra electrons spread widely from each of the search's usual starting structures that settled in PBEsol, whose conduction band lies too low. So three distorted starting structures were relaxed again at a k-point where that band lies 0.34 eV higher. None gave a settled structure with those electrons localised in the gap. A DX centre isn't ruled out."]}, "run_times": {"this_property": ["Our DFT code, r²SCAN single point, 2 runs (3 atoms): 5 s (196 k-points) and 8 s (722 k-points) on 4 vCPUs (AMD EPYC).", "Our DFT code, r²SCAN single point with band energies, 4 runs (3 atoms): from 5 s (196 k-points, bands at 26 k-points) to 8 s (196 k-points, bands at 112 k-points) on 4 vCPUs (AMD EPYC), summing to 24 s.", "Our DFT code, HSE06 single point with band energies (3 atoms, 256 k-points, bands at 4 k-points): 21 s on 16 vCPUs (AMD EPYC).", "Our DFT code, r²SCAN DFPT Γ-point phonons, permittivity and Born charges with their ground state (3 atoms, 256 k-points, further k-points of its own for the field's response): 15 s on 4 vCPUs (AMD EPYC).", "pydefect, finite-size charge corrections, 17 runs: 2 to 3 s each on 4 vCPUs, summing to 38 s.", "Our DFT code, HSE06 single point of the perfect supercell for the step to the valence-band top (48 atoms, 1 k-point): 32 s on 16 vCPUs (Intel Xeon).", "Our DFT code, HSE06 single point with band edges for the step to the valence-band top (3 atoms, 324 k-points): 14 s on 16 vCPUs (Intel Xeon).", "Its runs, timed or not, include those on the perfect crystal, and the semilocal search for the defect's structures."]}}